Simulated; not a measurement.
{"formula": "YPSe2S2", "space_group": "P-1", "property": "spin–orbit splittings at the band edges", "method": {"name": "r²SCAN with spin–orbit coupling", "program": "dft", "known_error": "In our tests on 11 semiconductors with no atom heavier than tellurium, r²SCAN's split-off energies were typically 5% under the measured ones (in Carrier and Wei, arXiv:cond-mat/0403409), while its gaps are usually too narrow, and its spin splittings have had only one test against measurement (Sakano et al., arXiv:1205.3005)."}, "notes": ["The bands, and so the gap, were made self-consistent with spin–orbit coupling, with no atom moved.", "The crystal has an inversion, which with time reversal keeps every level twofold, so no band's spins are split.", "Coordinates of k are in the reciprocal axes of the conventional cell.", "The remaining notes are on the crystal's structure and ground state.", "The gap in r²SCAN+rVV10 is typically 20 to 30% too narrow, by our tests."], "caution": "The crystal's structure or ground state is in some doubt; see the notes after the results.", "values": {"r²SCAN_gap_without_the_coupling_eV": 2.02, "r²SCAN_gap_with_the_coupling_eV": 2.0, "valence_top_at": "near k = (0.44, 0, −0.08)", "conduction_bottom_at": "near k = (0.1, −0.04, 0.33)", "valence_spin_splitting_meV": 0, "valence_spin_splitting_coefficient_α_eV_Å": 0, "conduction_spin_splitting_meV": 0, "conduction_spin_splitting_coefficient_α_eV_Å": 0}, "structure": {"cell": {"a": 6.524, "b": 6.733, "c": 6.853, "alpha": 94, "beta": 87.14, "gamma": 95.16}, "sites": [["Y", "2i", 0.2068, 0.2936, 0.0664], ["P", "2i", 0.3038, 0.7373, 0.7951], ["Se", "2i", 0.1081, -0.0202, 0.7451], ["Se", "2i", 0.3777, 0.736, 0.1093], ["S", "2i", 0.1017, 0.4874, 0.7414], ["S", "2i", 0.4393, 0.2526, 0.3778]], "relaxed_in": "r²SCAN+rVV10", "starting_structure": "a calculated one from the Open Quantum Materials Database"}, "ground_state": {"method": "r²SCAN+rVV10", "program": "dft", "energy_above_hull_meV_per_atom": 5, "magnetic_order": "none"}, "notes_on_the_results": {"notes": ["Without the coupling, neither edge is a threefold level that lies clear of the other bands, so no split-off energy is given.", "The remaining notes are on the crystal's structure and ground state.", "The crystal's relaxation moved far from the starting structure."]}, "run_times": {"this_property": ["r²SCAN single point (12 atoms, 36 k-points): 21 s on 4 vCPUs (Intel Xeon).", "r²SCAN single point (12 atoms, 144 k-points): 11 s on 16 vCPUs (Intel Xeon).", "r²SCAN single point with band energies, 2 runs (12 atoms, 36 k-points): 6 s (bands at 58 k-points) and 17 s (bands at 126 k-points) on 16 vCPUs.", "r²SCAN single point with band energies, 2 runs (12 atoms, 36 k-points, bands at 15 k-points): 19 s each on 4 vCPUs (Intel Xeon).", "r²SCAN+SOC single point with band energies (12 atoms, 36 k-points, with a search for the band edges over many further k-points): 21 s on 16 vCPUs (Intel Xeon).", "Together these used 19 vCPU-minutes."]}}